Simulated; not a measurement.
{"formula": "Ca3BCNBr2", "space_group": "Pnma", "property": "band gap", "method": {"name": "HSE06, without phonons or spin–orbit coupling, but for the values that name the coupling", "program": "dft", "known_error": "In our tests on 150 semiconductors to which it gave 1 to 4 eV, HSE06 missed the measured gap by 0.3 eV on average, and was up to about 1 eV too narrow in ionic ones."}, "values": {"band_gap_eV": 3.15, "gap_type": "direct", "valence_top_at": "Γ", "conduction_bottom_at": "Γ", "least_direct_gap_eV": 3.15, "band_gap_with_spin_orbit_eV": 3.15}, "structure": {"cell": {"a": 14.505, "b": 3.899, "c": 11.354}, "sites": [["Ca", "4c", 0.1039, 0.25, 0.1452], ["Ca", "4c", 0.3062, 0.25, 0.2961], ["Ca", "4c", 0.3564, 0.25, 0.9302], ["B", "4c", 0.2578, 0.25, 0.5963], ["C", "4c", 0.2951, 0.25, 0.715], ["N", "4c", 0.2287, 0.25, 0.4828], ["Br", "4c", 0.0606, 0.25, 0.8952], ["Br", "4c", 0.4884, 0.25, 0.1377]], "relaxed_in": "r²SCAN", "starting_structure": "a calculated one from the Materials Project"}, "ground_state": {"method": "r²SCAN", "program": "dft", "energy_above_hull_meV_per_atom": 0, "band_gap_eV": 2.54, "magnetic_order": "none"}, "notes_on_the_results": {"notes": ["Spin–orbit coupling doesn't change the gap in r²SCAN on this structure, and so is taken not to change HSE06's."]}, "run_times": {"this_property": ["HSE06 single point with band energies (32 atoms, 24 k-points, bands at 4 k-points): 39 s on 32 vCPUs (AMD EPYC).", "r²SCAN+SOC single point with band energies (32 atoms, 20 k-points, with a search for the band edges over many further k-points): 76 s on 16 vCPUs (Intel Xeon).", "Together these used 41 vCPU-minutes.", "Of these, the runs added for a study of the band edges with spin–orbit coupling (methods run: r²SCAN+SOC) used 20 vCPU-minutes.", "A calculation may also rest on runs that weren't added for it."]}}